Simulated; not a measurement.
{"formula": "ZnSnF4", "space_group": "C2/c", "property": "effective masses", "method": {"name": "r²SCAN without spin–orbit coupling or phonons, as the bare bands' conductivity masses, averaged over each edge's carriers at 300 K", "program": "The DFT code and BoltzTraP2 26.3.1", "known_error": "In our tests against HSE06 with spin–orbit coupling, r²SCAN's mean masses were 8% off for the electrons of 12 semiconductors and 13% off for the holes of nine, which were mostly too light."}, "notes": ["A carrier's mass is the harmonic mean over directions.", "The distance to the next band is the least at one k-point, among the states within 0.1 eV of the edge.", "Spin–orbit coupling on its heavy atoms can change the masses markedly.", "Coordinates of k are in the reciprocal axes of the conventional cell.", "The remaining notes are on the crystal's structure and ground state.", "The gap of a halide in r²SCAN is typically 25 to 35% too narrow, by our tests."], "caution": "Some of these results are doubtful; see the notes after them.", "values": {"electron_mass_mₑ": 1.5, "electron_masses_by_direction_mₑ": {"at 13° from c": 0.92, "at 13° from the normal to the bc plane": 1.7, "along b": 3.8}, "electron_density_of_states_mass_mₑ": 2.7, "effective_density_of_conduction_states_at_300_K_per_cm3": 1.1e+20, "conduction_bottom_at": "near k = (0.67, 0, −0.58)", "distance_to_the_next_conduction_band_eV": 0.62, "hole_mass_mₑ": 2.7, "hole_masses_by_direction_mₑ": {"at 7° from the normal to the bc plane": 1.8, "along b": 2.2, "at 7° from c": 12}, "hole_density_of_states_mass_mₑ": 4.8, "effective_density_of_valence_states_at_300_K_per_cm3": 2.7e+20, "valence_top_at": "Γ", "distance_to_the_next_valence_band_eV": 0.84}, "structure": {"cell": {"a": 7.709, "b": 11.622, "c": 5.564, "beta": 124.48}, "sites": [["Zn", "4e", 0, 0.0474, 0.25], ["Sn", "4e", 0, 0.3399, 0.25], ["F", "8f", 0.1766, 0.0557, 0.6868], ["F", "8f", 0.1743, 0.1914, 0.2585]], "relaxed_in": "r²SCAN", "starting_structure": "a calculated one from the Alexandria database"}, "ground_state": {"method": "r²SCAN", "program": "dft", "energy_above_hull_meV_per_atom": 112, "magnetic_order": "none"}, "notes_on_the_results": {"notes": ["With spin–orbit coupling the valence top is at a point near k = (0.21, 0.03, −0.18), so the holes' masses may differ from these.", "The remaining notes are on the crystal's structure and ground state.", "Another structure of this formula, one from Alexandria in space group P-1, lies 93 meV per atom below the crystal."]}, "run_times": {"this_property": ["r²SCAN single point with band energies, 5 runs (12 atoms, 54 k-points): from 6 s (bands at 265 k-points) to 11 s (bands at 320 k-points) on 16 vCPUs (AMD EPYC), summing to 42 s.", "r²SCAN single point with band energies (12 atoms, 54 k-points, bands at 1 k-point): 8 s on 4 vCPUs (Intel Xeon).", "BoltzTraP2, band interpolation and Boltzmann transport (12 atoms, 3 bands, 603 irreducible k-points): 6 s on 4 vCPUs (Intel Xeon).", "Together these used 12 vCPU-minutes."]}}